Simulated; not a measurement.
{"material": "Pt₃Sn(111) on CaF₂(111) (fluorite structure)", "family": "metal films on oxides and halides", "design": {"metal": "Pt3Sn(111)", "substrate": "CaF2(111)"}, "interface": "Pt₃Sn(111) on CaF₂(111) (fluorite structure)", "metal_structure": "L1₂", "model": "A clean film on a clean face, at 0 K. It is strained to a common cell with at least six of its atoms to a layer, and never to a smaller one or a multiple of that, even where the two lattices match, so it usually meets the face at many different sites. The work of adhesion is the work to part them, or twice the metal's surface energy if that is less. The contact angle follows from it by the Young–Dupré equation.", "method": "r²SCAN+rVV10 with PAW at 450 eV, in the DFT code. The learned potential PET-MAD searched for the face's reconstruction and the film's placing, and DFT relaxed the lowest that it found, with the ceramic's lower half held and the film's outer layers rigid. There is no dipole correction. Each material's crystal and surface energy, and an insulator's band edges, were calculated once beforehand, and aren't among this design's timed runs.", "check_against_measurements": {"summary": "The work of adhesion was compared with published wetting, mostly read at second hand (Harding 1970, Ogino 1973, Li 1992, Gladkikh 2015, and others). Nearly all is of liquid drops, whose works were divided by 0.78, the median ratio of the liquids' measured tensions to the calculated surface energies. On 46 pairs, changes were 0.73 J/m² off, against 0.84 for predicting none, but changes of substrate alone were no better than predicting none, and Fe, Co and Ni on silica came out about 1 J/m² too low. So the least change is supported only for a change of metal. A single contact angle, fitted to all pairs, does better, at 0.60. Pairs that reacted in the laboratory were left out, though some are allowed here, such as Ti on MgO. The angle was not scored, and the height and the barrier are unchecked. Three pairs that were found later, on Y₂O₃ and BaTiO₃, were missed by 0.4 to 0.6 J/m², and leave those figures nearly as they are. Only 16 of the listed crystals were compared, so the rest are unchecked, as are films of Sb, Bi and compounds.", "properties": {"work of adhesion": {"bar": "missed, with an error in a change of 0.73 J/m² where at most 0.45 was allowed, and 73% of signs right where 80% were needed", "least_change_taken_as_resolved": "0.8 J/m²"}}, "failed": {"a work of adhesion's change between two substrates": "an error in a change of 0.68 J/m², against a bar of 0.45 and 0.60 for predicting no change"}}, "known_limit": "The work to part is the strained film's, while the metal's surface energy is the unstrained one. The contact angle, the cap on the work of adhesion and any interface energy therefore mix the two, and may be biased where the strain changes the film's area by over 5%, as it does in this cell. The size of that bias wasn't calculated.", "warnings": ["The film is perfectly ordered, and none of its elements is let gather at a face. Its contact angle is only formal."], "work_of_adhesion_J_per_m2": 0.43, "work_to_part_J_per_m2": 0.43, "work_to_part_before_sides_relax_J_per_m2": 0.48, "work_to_part_by_PET_MAD_J_per_m2": 0.18, "contact_angle_degrees": 138, "metal_surface_energy_J_per_m2": 1.71, "ceramic_surface_energy_mean_of_both_faces_J_per_m2": 0.6, "first_layer_above_highest_ceramic_atom_angstrom": 2.55, "first_layer_to_nearest_ceramic_atom": {"Pt–F": {"least_angstrom": 2.95, "mean_angstrom": 3.18}, "Pt–Ca": {"least_angstrom": 3.69, "mean_angstrom": 3.82}, "Sn–F": {"least_angstrom": 2.3, "mean_angstrom": 3.0}, "Sn–Ca": {"least_angstrom": 3.62, "mean_angstrom": 3.83}}, "in_the_top_angstrom_of_a_cell_of_the_bare_face": "1 F and 1 Ca", "area_angstrom2": 88.9, "film_principal_strains": [0.0317, 0.0317], "angle_as_laid_between_film_shortest_in_plane_bond_and_face_shortest_repeat_degrees": 10.9, "k_mesh": [3, 3, 1], "electron_barrier_with_HSE06_edges_eV": 4.51, "ceramic_HSE06_gap_on_its_mesh_eV": 9.53, "barrier_range_over_the_middle_atoms_eV": 0.21, "barrier_definition": "The bulk's HSE06 conduction edge, lined up on the electrostatic potential at the slab's middle atoms, less the slab's r²SCAN+rVV10 Fermi level. The range is the span of those atoms' line-ups. That span is between single sites of a thin, relaxed slab, and isn't the mean's error. In 173 test designs the innermost atoms alone moved the mean by at most about 0.25 eV.", "bulk_HSE06_and_r2SCAN_edges_seconds_on_16_CPUs": 4, "crystals": ["Pt₃Sn is indexed in Pm-3m, with a = 4.010 Å, as DFT relaxed it. It started from the Crystallography Open Database's entry 1523555, which PET-MAD relaxed first."], "structure_relaxed_by_PET_MAD": {"cell_angstrom": [[-9.574, 3.317, 0.0], [-7.66, -6.633, 0.0], [0.0, 0.0, 28.485]], "elements": ["F", "F", "F", "F", "F", "F", "F", "Ca", "Ca", "Ca", "Ca", "Ca", "Ca", "Ca", "F", "F", "F", "F", "F", "F", "F", "F", "F", "F", "F", "F", "F", "F", "Ca", "Ca", "Ca", "Ca", "Ca", "Ca", "Ca", "F", "F", "F", "F", "F", "F", "F", "F", "F", "F", "F", "F", "F", "F", "Ca", "Ca", "Ca", "Ca", "Ca", "Ca", "Ca", "F", "F", "F", "F", "F", "F", "F", "Pt", "Pt", "Pt", "Pt", "Pt", "Pt", "Pt", "Pt", "Pt", "Sn", "Sn", "Sn", "Pt", "Pt", "Pt", "Pt", "Pt", "Pt", "Pt", "Pt", "Pt", "Sn", "Sn", "Sn", "Pt", "Pt", "Pt", "Pt", "Pt", "Pt", "Pt", "Pt", "Pt", "Sn", "Sn", "Sn", "Pt", "Pt", "Pt", "Pt", "Pt", "Pt", "Pt", "Pt", "Pt", "Sn", "Sn", "Sn"], "positions_angstrom": [[-9.57, -1.105, 5.5], [-7.655, 2.212, 5.5], [-5.74, -1.105, 5.5], [-11.485, -4.422, 5.5], [-1.91, -1.105, 5.5], [-7.655, -4.422, 5.5], [-13.4, -1.105, 5.5], [-11.488, -2.213, 6.313], [-9.573, 1.104, 6.313], [-7.658, -2.213, 6.313], [-5.743, 1.104, 6.313], [-3.828, -2.213, 6.313], [-9.573, -5.53, 6.313], [-15.318, -2.213, 6.313], [-13.402, -3.317, 7.116], [-11.487, -0.0, 7.116], [-9.572, -3.317, 7.116], [-7.657, -0.0, 7.116], [-5.742, -3.317, 7.116], [-3.827, -0.0, 7.116], [-17.232, -3.317, 7.116], [-11.489, -2.211, 8.659], [-9.574, 1.105, 8.659], [-7.659, -2.211, 8.659], [-5.744, 1.105, 8.659], [-3.829, -2.211, 8.659], [-9.574, -5.528, 8.659], [-15.319, -2.211, 8.659], [-13.404, -3.317, 9.454], [-11.489, 0.0, 9.454], [-9.574, -3.317, 9.454], [-7.66, 0.0, 9.454], [-5.745, -3.317, 9.454], [-3.83, 0.0, 9.454], [0.0, 0.0, 9.454], [-9.571, -1.124, 10.293], [-7.671, 2.22, 10.287], [-5.722, -1.091, 10.29], [-11.494, -4.419, 10.297], [-1.918, -1.113, 10.291], [-7.655, -4.412, 10.279], [-13.405, -1.106, 10.259], [-13.415, -3.315, 11.83], [-11.48, -0.012, 11.827], [-9.579, -3.361, 11.878], [-7.655, -0.005, 11.832], [-5.738, -3.297, 11.813], [-3.774, 0.032, 11.893], [-9.607, 3.343, 11.851], [-9.568, -1.12, 12.625], [-7.678, 2.222, 12.609], [-5.723, -1.093, 12.612], [-11.534, -4.398, 12.636], [-1.902, -1.16, 12.622], [-7.613, -4.385, 12.588], [-13.412, -1.1, 12.551], [-11.515, -2.196, 13.426], [-9.553, 1.101, 13.422], [-7.653, -2.202, 13.45], [-5.771, 1.1, 13.434], [-3.828, -2.233, 13.416], [-9.501, -5.529, 13.6], [-15.315, -2.181, 13.419], [-17.706, -7.149, 16.238], [-21.545, -2.714, 16.224], [-23.466, -8.228, 16.22], [-18.887, -9.891, 16.251], [-22.707, -5.37, 16.23], [-16.977, -4.249, 16.208], [-25.585, -6.254, 16.186], [-19.752, -5.019, 16.244], [-14.059, -3.941, 16.241], [-20.68, -7.691, 16.127], [-14.966, -6.589, 16.086], [-18.844, -2.208, 15.88], [-21.078, -6.074, 18.445], [-15.345, -4.986, 18.436], [-26.792, -7.176, 18.453], [-21.937, -8.839, 18.448], [-16.17, -7.756, 18.429], [-20.026, -3.286, 18.446], [-19.106, -8.194, 18.441], [-22.941, -3.779, 18.452], [-17.195, -2.688, 18.446], [-23.898, -6.608, 18.352], [-18.148, -5.488, 18.381], [-12.414, -4.391, 18.394], [-20.384, -9.364, 20.67], [-24.214, -4.942, 20.67], [-18.469, -3.836, 20.67], [-19.427, -6.6, 20.67], [-13.682, -5.494, 20.67], [-25.171, -7.706, 20.67], [-22.299, -7.153, 20.67], [-16.554, -6.047, 20.67], [-20.384, -1.625, 20.67], [-17.512, -8.811, 20.67], [-21.342, -4.389, 20.67], [-15.597, -3.283, 20.67], [-17.831, -7.153, 22.984], [-21.661, -2.731, 22.984], [-23.576, -8.258, 22.984], [-18.788, -9.917, 22.985], [-22.618, -5.494, 22.985], [-16.874, -4.389, 22.985], [-25.491, -6.047, 22.985], [-19.746, -4.942, 22.985], [-14.001, -3.836, 22.985], [-20.703, -7.706, 22.985], [-14.959, -6.6, 22.985], [-18.788, -2.178, 22.985]]}, "structure_relaxed_by_DFT": {"cell_angstrom": [[-9.574, 3.317, 0.0], [-7.66, -6.633, 0.0], [0.0, 0.0, 28.485]], "elements": ["F", "F", "F", "F", "F", "F", "F", "Ca", "Ca", "Ca", "Ca", "Ca", "Ca", "Ca", "F", "F", "F", "F", "F", "F", "F", "F", "F", "F", "F", "F", "F", "F", "Ca", "Ca", "Ca", "Ca", "Ca", "Ca", "Ca", "F", "F", "F", "F", "F", "F", "F", "F", "F", "F", "F", "F", "F", "F", "Ca", "Ca", "Ca", "Ca", "Ca", "Ca", "Ca", "F", "F", "F", "F", "F", "F", "F", "Pt", "Pt", "Pt", "Pt", "Pt", "Pt", "Pt", "Pt", "Pt", "Sn", "Sn", "Sn", "Pt", "Pt", "Pt", "Pt", "Pt", "Pt", "Pt", "Pt", "Pt", "Sn", "Sn", "Sn", "Pt", "Pt", "Pt", "Pt", "Pt", "Pt", "Pt", "Pt", "Pt", "Sn", "Sn", "Sn", "Pt", "Pt", "Pt", "Pt", "Pt", "Pt", "Pt", "Pt", "Pt", "Sn", "Sn", "Sn"], "positions_angstrom": [[-9.57, -1.105, 5.5], [-7.655, 2.212, 5.5], [-5.74, -1.105, 5.5], [-11.485, -4.422, 5.5], [-1.91, -1.105, 5.5], [-7.655, -4.422, 5.5], [-13.4, -1.105, 5.5], [-11.488, -2.213, 6.313], [-9.573, 1.104, 6.313], [-7.658, -2.213, 6.313], [-5.743, 1.104, 6.313], [-3.828, -2.213, 6.313], [-9.573, -5.53, 6.313], [-15.318, -2.213, 6.313], [-13.402, -3.317, 7.116], [-11.487, -0.0, 7.116], [-9.572, -3.317, 7.116], [-7.657, -0.0, 7.116], [-5.742, -3.317, 7.116], [-3.827, -0.0, 7.116], [-17.232, -3.317, 7.116], [-11.489, -2.211, 8.659], [-9.574, 1.105, 8.659], [-7.659, -2.211, 8.659], [-5.744, 1.105, 8.659], [-3.829, -2.211, 8.659], [-9.574, -5.528, 8.659], [-15.319, -2.211, 8.659], [-13.404, -3.317, 9.454], [-11.489, 0.0, 9.454], [-9.574, -3.317, 9.454], [-7.66, 0.0, 9.454], [-5.745, -3.317, 9.454], [-3.83, 0.0, 9.454], [0.0, 0.0, 9.454], [-9.576, -1.13, 10.256], [-7.675, 2.219, 10.251], [-5.717, -1.094, 10.256], [-11.498, -4.419, 10.259], [-1.916, -1.115, 10.251], [-7.654, -4.413, 10.245], [-13.408, -1.106, 10.227], [-13.413, -3.317, 11.783], [-11.486, -0.01, 11.776], [-9.581, -3.385, 11.838], [-7.655, -0.018, 11.775], [-5.748, -3.304, 11.774], [-3.756, 0.04, 11.849], [-9.623, 3.356, 11.813], [-9.576, -1.121, 12.595], [-7.675, 2.22, 12.576], [-5.723, -1.103, 12.587], [-11.54, -4.4, 12.63], [-1.9, -1.164, 12.608], [-7.613, -4.387, 12.587], [-13.413, -1.104, 12.525], [-11.513, -2.19, 13.327], [-9.543, 1.096, 13.295], [-7.667, -2.195, 13.357], [-5.783, 1.087, 13.314], [-3.832, -2.237, 13.313], [-9.496, -5.53, 13.594], [-15.311, -2.198, 13.328], [-17.71, -7.118, 16.2], [-21.551, -2.703, 16.171], [-23.441, -8.212, 16.173], [-18.9, -9.896, 16.2], [-22.746, -5.378, 16.192], [-17.002, -4.232, 16.153], [-25.58, -6.275, 16.127], [-19.751, -5.035, 16.199], [-14.036, -3.966, 16.2], [-20.671, -7.692, 16.122], [-14.98, -6.589, 16.07], [-18.864, -2.211, 15.887], [-21.101, -6.06, 18.392], [-15.377, -4.981, 18.373], [-26.804, -7.17, 18.388], [-21.948, -8.867, 18.399], [-16.167, -7.783, 18.369], [-20.026, -3.298, 18.386], [-19.09, -8.195, 18.392], [-22.926, -3.769, 18.399], [-17.185, -2.675, 18.384], [-23.912, -6.618, 18.321], [-18.155, -5.48, 18.35], [-12.407, -4.399, 18.36], [-20.389, -9.364, 20.607], [-24.218, -4.941, 20.607], [-18.474, -3.836, 20.607], [-19.431, -6.6, 20.607], [-13.686, -5.494, 20.607], [-25.176, -7.705, 20.607], [-22.304, -7.152, 20.607], [-16.559, -6.047, 20.607], [-20.389, -1.625, 20.607], [-17.516, -8.811, 20.607], [-21.346, -4.388, 20.607], [-15.602, -3.283, 20.607], [-17.836, -7.152, 22.922], [-21.665, -2.73, 22.922], [-23.58, -8.258, 22.922], [-18.793, -9.916, 22.922], [-22.623, -5.494, 22.922], [-16.878, -4.389, 22.922], [-25.495, -6.047, 22.922], [-19.75, -4.941, 22.922], [-14.006, -3.836, 22.922], [-20.708, -7.705, 22.922], [-14.963, -6.6, 22.922], [-18.793, -2.177, 22.922]]}, "notes_on_the_results": {"warnings": ["The ceramic's highest atom, from which the height is taken, is one F that stands 0.21 Å higher than the top of the bare face. It needn't have risen alone."]}, "run_times": ["search of a film's placings with PET-MAD (111 atoms): 68 s on 16 vCPUs (AMD EPYC).", "r²SCAN+rVV10 relaxation of a slab, 5 runs (48 to 111 atoms): 37 to 400 s each on 16 vCPUs (AMD EPYC, Intel Xeon).", "r²SCAN+rVV10 levels of a slab (111 atoms): 86 s on 16 vCPUs (AMD EPYC)."]}